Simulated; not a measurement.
{"compound": "Ag2(thd)2(PEt3)2", "formula": "C34H68Ag2O4P2", "g_per_mol": 818.6, "ligands_with_charges_guessed_from_their_bond_lengths": {"thd": "CC(C)(C)C(=O)C=C([O-])C(C)(C)C, bound by 2 O", "PEt3": "CCP(CC)CC, bound by 1 P"}, "crystal": "The start is a measured structure (at 173 K, Kariniemi et al., 2011, doi:10.1021/cm200402j; COD 4000758). As it's used here, it's in P-1 and is made of molecules, with 2 C34H68Ag2O4P2 in a primitive cell.", "method": "Plane-wave PAW DFT in VASP 6.6.1, at 520 eV, without spin–orbit coupling. rev-vdW-DF2 relaxed the crystal, with its cell and in its starting symmetry unless a mode at Γ proved clearly unstable, and the free molecule. r²SCAN-D4, r²SCAN+rVV10 and, in all but the dearest crystals, PBE0-D4 are single points on those structures. The compound is taken to stay this crystal and to evaporate whole: melting, other crystal forms, the loss of a ligand and decomposition weren't calculated, so a value doesn't show that it can be sublimed. Each molecule is in a cube that keeps it over 9 Å from its images, with a dipole correction. The crystal's k-mesh is 2×2×1 for its energies, in a primitive cell of 10.9×13.1×15.0 Å, and repeats over at least 10.5 Å for its relaxation. PBE0's exact exchange is cut off at 7 Å in both phases. No other size of molecule was tried in the vapour. Every method shares rev-vdW-DF2's harmonic vibrations. The crystal has no thermal expansion or disorder, which overstates the entropy of sublimation and the pressure. The gas is ideal, with one conformer and any mirror image. Above its melting point the real pressure is the liquid's, which is lower. The vibrations come from finite differences, of 0.007 Å in the gas and 0.007 Å in the crystal, in a cell of 220 atoms at one k-point, with Phonopy and no dipole–dipole correction. Imaginary modes count as real, and none as under 8 cm⁻¹. By our own approximation, each group that can turn has a weak further spring, so that its entropy tends to a free rotor's and doesn't grow without limit.", "known_errors": ["In a check against measurements, rev-vdW-DF2 met our marks for enthalpies and temperatures, but missed our mark for changes between like compounds. They're mostly halides, carbonyls, cyclopentadienyls and β-diketonates, with no amide or alkoxide. Some vibrations, single points and gases' shapes were redone after its first scores.", "On 69 measured crystals the enthalpy's mean error was 13% in rev-vdW-DF2, 13% in r²SCAN-D4, 19% in r²SCAN+rVV10 and 11% in PBE0-D4, with biases of +8%, +3%, +17% and +3%. Part of that is the measurements', as two of one compound differ by 13% on average, in the 39 that have several. In rev-vdW-DF2 the change between 92 like pairs was off by 14 kJ/mol (81% of its mean size), with the right sign in 40 of the 53 changes of 10 kJ/mol or more.", "On 29, the kelvins at which a measured pressure is reached were off by 8%, 12%, 8% and 12%, in that order of methods, and the pressures by a mean 1.0, 1.6, 1.0 and 1.7 powers of ten. For the 16 metal-organics, hypothetical packings included, log10 of the calculated pressure over the measured one averaged +1.2, +1.9, +0.1 and +2.4, and 9 M(acac)3's entropies of sublimation were 12 to 20% too high, which r²SCAN+rVV10's high enthalpies offset.", "Hypothetical packings were off by 24% in 25 enthalpies and 15% in 6 temperatures, in rev-vdW-DF2. The worst temperature, ZrBr4's, was off by -44%.", "A second DFT program, our DFT code, repeated 44 early crystals' static energies on the same structures. It differed by a mean 1.5% in r²SCAN+rVV10, but was always lower in rev-vdW-DF2: by 4 to 7% for compounds with carbon, and by up to 18% for halides.", "In small crystals, 680 eV (six tested) or finer grids (five) moved the static energies by 0.6% at most. Another 3 Å on the least vacuum and the mesh's least repeat (eleven) moved them by up to 0.3%, or 2% in SbI3. A larger cell for the vibrations moved six crystals' entropies by up to 1.6%, and their lowest optical modes by up to 7%, but in 39 whose first cell had forces of over 0.04 eV/Å it moved the entropy by up to 6%, and in 17 of those a low mode by 10 to 58%. ", "For a random 30 early molecules of over 35 atoms, a longer search of the gas's shapes, from another seed, gained at most 0.6 kJ/mol (0.3% of the static energy). "], "spin": {"net_unpaired_electrons": "0", "about": "No other spin of the crystal's own molecule was calculated. The monomer's spin was chosen separately."}, "sublimation": [{"change": "Ag2(thd)2(PEt3)2, crystal → Ag2(thd)2(PEt3)2, gas", "static_energy_kJ_per_mol": {"rev-vdW-DF2": 202.7, "r²SCAN-D4": 175.6, "r²SCAN+rVV10": 204.3, "PBE0-D4": 168.6, "range": "35.7 kJ/mol, 19% of their mean size"}, "enthalpy_at_298_K_kJ_per_mol": {"rev-vdW-DF2": 201.4, "r²SCAN-D4": 174.4, "r²SCAN+rVV10": 203.0, "PBE0-D4": 167.3, "range": "35.7 kJ/mol, 19% of their mean size"}, "entropy_at_298_K_and_1_bar_J_per_mol_K": 311, "zero_point_change_kJ_per_mol": -1.7}, {"change": "1/2 Ag2(thd)2(PEt3)2, crystal → AgC17H34O2P (the monomer), gas", "static_energy_kJ_per_mol": {"rev-vdW-DF2": 150.4, "r²SCAN-D4": 139.5, "r²SCAN+rVV10": 155.8, "PBE0-D4": 133.9, "range": "21.9 kJ/mol, 15% of their mean size"}, "enthalpy_at_298_K_kJ_per_mol": {"rev-vdW-DF2": 147.1, "r²SCAN-D4": 136.2, "r²SCAN+rVV10": 152.6, "PBE0-D4": 130.6, "range": "22.0 kJ/mol, 16% of their mean size"}, "entropy_at_298_K_and_1_bar_J_per_mol_K": 270, "zero_point_change_kJ_per_mol": -2.2}], "vapour_pressure_over_the_crystal": {"°C": [25, 125, 175, 225], "log10_Pa": {"r²SCAN-D4": [-4.7, 1.2, 3.2, 4.7], "r²SCAN+rVV10": [-7.6, -0.9, 1.3, 3.0], "PBE0-D4": [-3.8, 3.8, 5.3]}, "K_at_which_it_is_133_Pa_(1_Torr)": {"rev-vdW-DF2": 454, "r²SCAN-D4": 420, "r²SCAN+rVV10": 471, "PBE0-D4": 402, "range": "69 K, 16% of their mean size"}, "share_of_the_molecules_there": {"Ag2(thd)2(PEt3)2": {"rev-vdW-DF2": 7.4e-05, "r²SCAN-D4": 0.0024, "r²SCAN+rVV10": 0.00034, "PBE0-D4": 0.0022}, "AgC17H34O2P (the monomer)": {"rev-vdW-DF2": 1.0, "r²SCAN-D4": 1.0, "r²SCAN+rVV10": 1.0, "PBE0-D4": 1.0}}}, "parts_of_the_first_static_energy_kJ_per_mol": {"parting_the_rigid_molecules_in_rev-vdW-DF2": 214.8, "their_relaxing_in_the_gas_in_rev-vdW-DF2": -12.1, "the_D4_term_of_r²SCAN-D4": 128.7, "the_D4_term_of_PBE0-D4": 200.6}, "in_rev-vdW-DF2": {"mean_bonds_Å": {"measured": {"Ag–O": 2.239, "Ag–P": 2.327, "Ag–Ag": 2.948}, "relaxed_crystal": {"Ag–O": 2.253, "Ag–P": 2.319, "Ag–Ag": 2.883}, "gas": {"Ag–O": 2.236, "Ag–P": 2.312, "Ag–Ag": 2.9}}, "crystal": {"density_g_per_cm3": 1.365, "short_contacts_between_molecules_Å": {"H···H": 2.15, "C···C": 3.43, "C···H": 2.87, "Ag···C": 3.59}, "lowest_optical_modes_at_Γ_cm-1": "17 17 23 23 25 30 30 31 33 37 38 38", "space_group": "P-1", "hall_symbol": "-P 1", "cell_Å_and_degrees": [10.883, 13.136, 15.037, 81.373, 87.191, 69.574], "fractional_sites": "Ag 0.8861 0.4794 0.3418; Ag 0.8994 0.5892 0.1625; P 0.7679 0.6498 0.3818; P 0.7890 0.4833 0.1159; O 0.8148 0.3330 0.3612; O 0.0726 0.3526 0.3148; O 0.7991 0.7808 0.1289; O 0.0638 0.6342 0.1965; C 0.0172 0.1889 0.3417; C 0.9846 0.8302 0.1540; C 0.8825 0.2314 0.3623; C 0.1028 0.2491 0.3193; C 0.8542 0.8523 0.1269; C 0.0782 0.7276 0.1879; C 0.8808 0.0322 0.3847; C 0.7579 0.1671 0.4874; C 0.6822 0.1914 0.3289; C 0.3116 0.1093 0.3868; C 0.3213 0.2656 0.2706; C 0.2594 0.1148 0.2248; C 0.7243 0.9756 0.9954; C 0.8303 0.0584 0.0947; C 0.6423 0.0000 0.1521; C 0.2826 0.6209 0.2811; C 0.2970 0.7241 0.1286; C 0.2063 0.8260 0.2590; C 0.6096 0.5666 0.5025; C 0.5401 0.8411 0.3444; C 0.9880 0.6833 0.4416; C 0.0099 0.3195 0.0602; C 0.5580 0.4262 0.1424; C 0.6393 0.6613 0.9928; C 0.8039 0.1535 0.3899; C 0.2486 0.1849 0.3001; C 0.7656 0.9721 0.0927; C 0.2150 0.7252 0.2152; C 0.6992 0.6349 0.4955; C 0.6248 0.7342 0.3109; C 0.8609 0.7415 0.3878; C 0.8790 0.3376 0.1088; C 0.6407 0.4829 0.1804; C 0.7299 0.5412 0.0000; H 0.0611 0.1003 0.3441; H 0.0168 0.9004 0.1497; H 0.9665 0.9996 0.4300; H 0.9150 0.0178 0.3159; H 0.8170 0.9835 0.4055; H 0.6933 0.1191 0.5082; H 0.7035 0.2540 0.4929; H 0.8416 0.1374 0.5344; H 0.6214 0.1402 0.3496; H 0.7101 0.1839 0.2580; H 0.6225 0.2775 0.3333; H 0.2985 0.1564 0.4434; H 0.4177 0.0688 0.3769; H 0.2678 0.0452 0.4059; H 0.2717 0.3257 0.2128; H 0.4225 0.2201 0.2513; H 0.3251 0.3125 0.3246; H 0.2178 0.1669 0.1615; H 0.2083 0.0556 0.2419; H 0.3634 0.0685 0.2126; H 0.6801 0.9127 0.9918; H 0.8093 0.9610 0.9496; H 0.6517 0.0567 0.9709; H 0.7583 0.1406 0.0728; H 0.9150 0.0469 0.0490; H 0.8631 0.0585 0.1629; H 0.5739 0.0831 0.1277; H 0.6678 0.9982 0.2226; H 0.5918 0.9409 0.1502; H 0.2832 0.5470 0.2549; H 0.2322 0.6232 0.3464; H 0.3846 0.6144 0.2930; H 0.2485 0.7958 0.0786; H 0.3117 0.6491 0.0985; H 0.3941 0.7265 0.1440; H 0.1790 0.9018 0.2104; H 0.3026 0.8142 0.2875; H 0.1342 0.8382 0.3141; H 0.5726 0.5567 0.5716; H 0.6619 0.4843 0.4839; H 0.5236 0.6062 0.4578; H 0.4606 0.8885 0.2962; H 0.5975 0.8938 0.3517; H 0.4944 0.8262 0.4097; H 0.9687 0.6578 0.5126; H 0.0452 0.7380 0.4413; H 0.0489 0.6097 0.4126; H 0.0590 0.2323 0.0532; H 0.0755 0.3459 0.0975; H 0.9971 0.3654 0.9915; H 0.4712 0.4309 0.1847; H 0.6133 0.3387 0.1399; H 0.5227 0.4649 0.0738; H 0.6863 0.7116 0.0210; H 0.5470 0.6693 0.0295; H 0.6138 0.6962 0.9221; H 0.7826 0.5965 0.5427; H 0.6457 0.7174 0.5135; H 0.6645 0.7507 0.2433; H 0.5665 0.6816 0.3049; H 0.8816 0.7703 0.3177; H 0.7985 0.8138 0.4178; H 0.8944 0.2940 0.1783; H 0.8163 0.3057 0.0737; H 0.6751 0.4433 0.2491; H 0.5824 0.5695 0.1851; H 0.8176 0.5331 0.9576; H 0.6811 0.4895 0.9760"}, "gas": {"Ag2(thd)2(PEt3)2": {"search": "The learned potential OrbMol-v2 relaxed 56 shaken starts, with any groups turned, and no other isomer tried. DFT relaxed the shape that it has in the crystal's start, and the potential's lowest. The second ended lower, by 3.5 kJ/mol.", "ligand_atoms_at_bonding_distance": "Ag has 2 O and 1 P (×2)", "dipole_D": 4.12, "symmetry_within_0.3_Å": {"symmetry_number": 2, "is_chiral": true}, "lowest_modes_cm-1": "6 14 19 25 27 28 29 31 33 34 38 41", "structure_Å": "Ag 1.096 0.182 -0.897; Ag -0.831 -0.187 1.239; P 1.718 2.134 0.177; P 0.318 -2.127 1.753; O 2.448 -1.613 -1.364; O -0.245 -0.849 -2.270; O -1.237 1.651 2.532; O -2.318 0.760 -0.051; C 1.132 -2.636 -3.082; C -3.017 2.634 1.268; C 2.292 -2.477 -2.294; C -0.033 -1.837 -3.050; C -2.165 2.520 2.387; C -3.063 1.776 0.145; C 3.322 -4.457 -3.614; C 4.703 -2.491 -2.908; C 3.830 -4.103 -1.190; C -1.245 -0.858 -4.975; C -2.501 -2.200 -3.262; C -1.010 -3.353 -4.910; C -2.643 2.656 4.823; C -3.397 4.568 3.391; C -0.954 4.199 3.783; C -3.367 2.068 -2.318; C -5.040 0.771 -0.964; C -4.956 3.271 -0.800; C 4.433 1.763 -0.424; C 2.669 3.268 2.639; C 0.089 3.746 -1.436; C -1.361 -3.707 0.158; C 2.864 -3.227 2.499; C -0.105 -1.850 4.515; C 3.518 -3.398 -2.523; C -1.184 -2.094 -4.054; C -2.312 3.502 3.578; C -4.112 2.003 -0.971; C 3.290 2.773 -0.547; C 2.057 2.026 1.986; C 0.537 3.532 0.011; C 0.104 -3.501 0.550; C 2.144 -1.985 1.971; C -0.284 -2.827 3.350; H 1.151 -3.432 -3.819; H -3.739 3.444 1.287; H 3.127 -4.001 -4.597; H 2.491 -5.141 -3.377; H 4.238 -5.064 -3.705; H 5.621 -3.090 -3.021; H 4.870 -1.729 -2.134; H 4.509 -1.977 -3.864; H 4.735 -4.724 -1.291; H 2.997 -4.761 -0.888; H 3.997 -3.364 -0.395; H -1.396 0.055 -4.382; H -2.079 -0.959 -5.689; H -0.311 -0.749 -5.550; H -2.521 -3.119 -2.654; H -3.356 -2.234 -3.957; H -2.620 -1.338 -2.592; H -0.926 -4.260 -4.290; H -0.122 -3.291 -5.560; H -1.889 -3.475 -5.564; H -1.871 1.889 4.982; H -3.615 2.151 4.706; H -2.695 3.299 5.716; H -3.428 5.218 4.281; H -4.396 4.119 3.272; H -3.197 5.208 2.517; H -0.996 4.861 4.663; H -0.691 4.815 2.906; H -0.160 3.456 3.939; H -2.703 1.200 -2.433; H -2.759 2.985 -2.386; H -4.091 2.080 -3.150; H -5.582 0.692 -0.007; H -4.456 -0.149 -1.109; H -5.783 0.852 -1.774; H -5.563 3.242 0.118; H -5.649 3.366 -1.652; H -4.330 4.178 -0.777; H 5.338 2.132 -0.929; H 4.156 0.797 -0.877; H 4.695 1.575 0.630; H 2.788 3.105 3.722; H 2.029 4.153 2.512; H 3.664 3.503 2.231; H 0.922 4.058 -2.085; H -0.684 4.529 -1.486; H -0.338 2.819 -1.850; H -1.444 -4.486 -0.615; H -1.787 -2.777 -0.248; H -1.977 -4.021 1.015; H 3.949 -3.044 2.547; H 2.711 -4.097 1.844; H 2.532 -3.500 3.512; H -0.598 -0.888 4.301; H 0.959 -1.645 4.710; H -0.539 -2.259 5.440; H 3.081 2.984 -1.609; H 3.548 3.735 -0.071; H 1.085 1.777 2.447; H 2.711 1.149 2.128; H -0.330 3.271 0.641; H 0.991 4.449 0.427; H 0.696 -3.221 -0.337; H 0.540 -4.425 0.968; H 2.529 -1.699 0.977; H 2.311 -1.123 2.639; H -1.352 -3.058 3.206; H 0.230 -3.785 3.545"}, "AgC17H34O2P (the monomer)": {"search": "The learned potential OrbMol-v2 relaxed 64 shaken starts, with its groups turned and its ligands swung about the metal. DFT relaxed the shape that it has in the crystal's start, and the potential's lowest. The second ended lower, by 5.2 kJ/mol.", "net_unpaired_electrons": 0, "ligand_atoms_at_bonding_distance": "Ag has 2 O and 1 P", "dipole_D": 5.46, "symmetry_within_0.3_Å_with_its_nearly_free_rotors_taken_as_round": {"symmetry_number": 1}, "lowest_modes_cm-1": "9 16 22 26 29 52 58 69 79 85 102 107", "structure_Å": "Ag -0.412 -0.428 -0.560; P -0.360 -2.160 -2.061; O 1.417 0.079 0.691; O -1.325 1.209 0.489; C 0.482 1.917 1.907; C 1.510 1.012 1.554; C -0.824 1.976 1.387; C 3.016 2.230 3.281; C 3.167 -0.243 2.927; C 3.942 1.340 1.134; C -3.040 2.307 2.475; C -2.253 3.892 0.688; C -1.246 3.978 2.977; C -1.184 -0.681 -4.321; C -2.237 -3.790 -0.731; C 2.390 -2.555 -1.596; C 2.897 1.110 2.242; C -1.817 3.048 1.901; C -0.139 -1.683 -3.827; C -1.805 -3.302 -2.115; C 1.060 -3.297 -1.759; H 0.729 2.653 2.664; H 2.301 2.098 4.109; H 2.853 3.223 2.835; H 4.030 2.222 3.713; H 4.176 -0.250 3.370; H 3.093 -1.064 2.199; H 2.437 -0.428 3.732; H 3.882 0.545 0.377; H 4.957 1.346 1.565; H 3.777 2.308 0.633; H -3.476 1.640 1.719; H -3.807 3.032 2.794; H -2.757 1.701 3.351; H -2.675 3.250 -0.096; H -1.396 4.441 0.264; H -3.014 4.629 0.994; H -0.381 4.550 2.608; H -0.939 3.423 3.878; H -2.020 4.702 3.280; H -0.988 -0.399 -5.366; H -1.171 0.234 -3.710; H -2.202 -1.098 -4.277; H -3.123 -4.437 -0.805; H -2.487 -2.940 -0.077; H -1.444 -4.370 -0.236; H 2.669 -2.014 -2.513; H 3.201 -3.264 -1.374; H 2.336 -1.822 -0.776; H 0.871 -1.249 -3.910; H -0.147 -2.605 -4.437; H -2.628 -2.747 -2.594; H -1.553 -4.150 -2.778; H 0.824 -3.853 -0.837; H 1.103 -4.034 -2.582"}}}, "doubts": ["Some of these results are doubtful; see the notes after them."], "notes_on_the_results": {"doubts": ["Free AgC17H34O2P (the monomer) has 1 mode under 15 cm⁻¹ in size. Unless it's only a group's turning, such a mode swings too far in the harmonic model, and each may overstate the pressure two to four times."]}, "run_times": ["r²SCAN single point on a molecule, to choose its spin, in VASP (110 atoms): 120 s on 32 vCPUs (AMD EPYC).", "rev-vdW-DF2 relaxation of a crystal and its cell in VASP (220 atoms): 1,125 s on 32 vCPUs (AMD EPYC).", "rev-vdW-DF2 force constants of a crystal by finite differences in VASP, 14 runs (220 atoms): 2,005 to 5,356 s each on 32 vCPUs (AMD EPYC, Intel Xeon).", "phonons and free energies from the force constants, in Phonopy (220 atoms): 14 s on 4 vCPUs (Intel Xeon).", "single points on a crystal, up to r²SCAN+rVV10, in VASP (220 atoms): 1,248 s on 32 vCPUs (Intel Xeon).", "single points on a crystal, up to PBE0, in VASP (220 atoms): 6,846 s on 32 vCPUs (AMD EPYC).", "rev-vdW-DF2 single point on a molecule in its crystal's shape, in VASP (110 atoms): 304 s on 32 vCPUs (AMD EPYC).", "a search of a molecule's shapes, with the learned potential OrbMol-v2, 3 runs (55 to 110 atoms): 292 to 492 s each on 8 vCPUs (Intel Xeon).", "rev-vdW-DF2 relaxation of a molecule in VASP, 2 runs (110 atoms): 3,243 to 3,978 s each on 32 vCPUs (AMD EPYC).", "rev-vdW-DF2 force constants of a molecule by finite differences in VASP, 42 runs (110 atoms): 1,439 to 3,424 s each on 32 vCPUs (AMD EPYC, Intel Xeon).", "single points on a molecule, up to r²SCAN+rVV10, in VASP (110 atoms): 797 s on 32 vCPUs (AMD EPYC).", "single points on a molecule, up to PBE0, in VASP (110 atoms): 2,248 s on 32 vCPUs (AMD EPYC).", "r²SCAN single point on a molecule, to choose its spin, in VASP (55 atoms): 71 s on 16 vCPUs (AMD EPYC).", "rev-vdW-DF2 relaxation of a molecule in VASP, 2 runs (55 atoms): 882 to 1,654 s each on 16 vCPUs (AMD EPYC).", "rev-vdW-DF2 force constants of a molecule by finite differences in VASP, 10 runs (55 atoms): 2,286 to 3,836 s each on 16 vCPUs (AMD EPYC, Intel Xeon).", "single points on a molecule, up to r²SCAN+rVV10, in VASP (55 atoms): 616 s on 16 vCPUs (AMD EPYC).", "single points on a molecule, up to PBE0, in VASP (55 atoms): 796 s on 16 vCPUs (AMD EPYC)."]}